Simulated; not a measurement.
{"formula": "La2GaAl", "space_group": "Amm2", "property": "Bader charges", "method": {"name": "r²SCAN, with Bader's analysis of the density", "program": "our DFT code", "known_error": "In our tests on over 100 crystals, our DFT code's and VASP's mean charges of an element differed by 0.01 e in the median, and by about 0.3 e at most, in perchlorates, where our DFT code's match a calculation with all the electrons."}, "notes": ["A Bader charge is not an oxidation state: in a salt it's usually smaller, and in an alloy it also counts how the atoms share the space.", "Our own script averages the atoms' charges, and gives any maximum of the density on a bond between two like atoms of a non-metal or metalloid to those atoms.", "Electrons between the atoms, as in an electride, count as an atom's unless the density has a maximum there."], "caution": "The crystal's structure or ground state is in some doubt; see the notes after the results.", "structure": {"cell": {"a": 4.286, "b": 4.64, "c": 11.602}, "sites": [["La", "2a", 0, 0, 0], ["La", "2b", 0.5, 0, 0.2822], ["Ga", "2a", 0, 0, 0.7098], ["Al", "2b", 0.5, 0, 0.5796]], "relaxed_in": "r²SCAN", "starting_structure": "a calculated one from the Alexandria database"}, "values": {"mean_charges_e": {"La": 1.21, "Ga": -1.83, "Al": -0.59}, "mean_basin_volumes_Å3": {"La": 27.7, "Ga": 32.9, "Al": 27.0}}, "ground_state": {"method": "r²SCAN", "program": "our DFT code", "energy_above_hull_meV_per_atom": 21, "magnetic_order": "ferromagnetic", "kind_of_order_is_decided_in_this_method": false}, "notes_on_the_results": {"notes": ["The remaining notes are on the crystal's structure and ground state.", "The magnetic order is undecided, since the lowest states are too close to rank with confidence. DFT often gives a metal weak moments that the real one lacks, so this one's may not be real."]}, "run_times": {"this_property": ["Our DFT code, r²SCAN single point with Bader charges (4 atoms, 1,760 k-points, spin-polarised): 64 s on 16 vCPUs (AMD EPYC)."]}}